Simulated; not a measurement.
{"formula": "Ba2Pt4AgZn3", "space_group": "P-4m2", "property": "relaxed structure and formation energy", "method": {"name": "r²SCAN", "program": "our DFT code", "known_error": "On alloys and other crystals with few anions or none in our tests, it missed measured formation enthalpies by 0.05 eV per atom and volumes by 1.5% on average. Its competing phases and elements may have used any of our builds. Put on one zero, their energies agreed within 0.13 meV per atom in nine of ten, but about one magnetic run in fifty ended in another state."}, "notes": ["A learned potential took the relaxation's first steps, and DFT finished it. No distortion of lower symmetry was looked for, except any that an order of spins or orbitals brings, so the crystal may be unstable against one.", "The values with spin–orbit coupling rest on a further run, with no atom moved. All the others leave it out. In our tests on six compounds, our DFT code and VASP differed by 0.01 eV per atom on average in the coupling's effect on the formation energy.", "The hull is built from a list of measured and predicted phases of these elements, in the same method. Most of those were relaxed by a learned potential and then loosely by DFT, which in a few left the potential's cell as it was.", "In our tests the cohesive energies of 22 transition metals missed by 0.4 eV per atom on average, and a compound carries its elements' errors in proportion.", "The states at the Fermi level are averaged over about 0.1 eV.", "A label such as Pt1 counts that element's sites, in the structure's order.", "The formation energy is relative to bcc Ba, fcc Pt, fcc Ag and hcp Zn.", "Our list of phases has no other structure of this formula, so none was compared."], "structure": {"cell": {"a": 4.368, "c": 10.981}, "sites": [["Ba", "2g", 0, 0.5, 0.2458], ["Pt", "1a", 0, 0, 0], ["Pt", "1b", 0.5, 0.5, 0], ["Pt", "2g", 0, 0.5, 0.6479], ["Ag", "1c", 0.5, 0.5, 0.5], ["Zn", "1d", 0, 0, 0.5], ["Zn", "2g", 0, 0.5, 0.8791]], "relaxed_in": "r²SCAN", "before_relaxation": {"source": "a calculated one from the Alexandria database", "space_group": "P-4m2", "cell": {"a": 4.373, "c": 11.28}, "sites": [["Ba", "2g", 0, 0.5, 0.2476], ["Pt", "1a", 0, 0, 0], ["Pt", "1b", 0.5, 0.5, 0], ["Pt", "2g", 0, 0.5, 0.6488], ["Ag", "1c", 0.5, 0.5, 0.5], ["Zn", "1d", 0, 0, 0.5], ["Zn", "2g", 0, 0.5, 0.8763]]}}, "values": {"formation_energy_eV_per_atom": -0.617, "energy_above_hull_meV_per_atom": 89, "cohesive_energy_eV_per_atom": 4.03, "band_gap_eV": 0.0, "states_at_fermi_level_per_eV_per_atom": 0.21, "unenhanced_sommerfeld_coefficient_mJ_per_K2_per_mol_of_atoms": 0.5, "density_g_per_cm3": 10.77, "volume_Å3_per_atom": 20.95, "magnetic_order": "none", "formation_energy_with_spin_orbit_eV_per_atom": -0.577, "band_gap_with_spin_orbit_eV": 0.0, "states_at_fermi_level_with_spin_orbit_per_eV_per_atom": 0.22, "dimensions_of_bonding": 3, "is_polar": false, "nearest_neighbours_Å": {"Pt–Zn": 2.54, "Pt–Ag": 2.72, "Ba–Pt": 3.3}, "neighbours": {"Ba": "8 Pt (4 at 3.30 and 4 at 3.47 Å), 6 Zn (4 at 3.38 and 2 at 3.54 Å) and 2 Ag at 3.54 Å", "Pt1 and Pt2": "4 Zn at 2.56 Å, 4 Pt at 3.09 Å and 4 Ba at 3.47 Å [distorted cuboctahedron]", "Pt3": "3 Zn (1 at 2.54 and 2 at 2.72 Å), 2 Ag at 2.72 Å and 4 Ba at 3.30 Å", "Ag": "4 Pt at 2.72 Å, 4 Zn at 3.09 Å and 4 Ba at 3.54 Å [distorted cuboctahedron]", "Zn1": "4 Pt at 2.72 Å, 4 Ag at 3.09 Å and 4 Ba at 3.54 Å [distorted cuboctahedron]", "Zn2": "5 Pt (1 at 2.54 and 4 at 2.56 Å) and 4 Ba at 3.38 Å"}, "lowest_mixture_of_other_formulas": [{"formula": "BaPt3Zn2", "space_group": "P6/mmm", "share_of_atoms": 0.7, "formation_energy_eV_per_atom": -0.799, "structure_is_from": "Alexandria"}, {"formula": "BaAg2", "space_group": "P6/mmm", "share_of_atoms": 0.15, "formation_energy_eV_per_atom": -0.291, "structure_is_from": "the Materials Project"}, {"formula": "BaPt2Zn3", "space_group": "Cmcm", "share_of_atoms": 0.1, "formation_energy_eV_per_atom": -0.664, "structure_is_from": "Alexandria"}, {"formula": "BaPtZn", "space_group": "P6_3/mmc", "share_of_atoms": 0.05, "formation_energy_eV_per_atom": -0.738, "structure_is_from": "OQMD"}], "energy_above_that_mixture_meV_per_atom": 89}, "notes_on_the_results": {"notes": ["The BaAg₂ in the mixture lies 7 meV per atom below a measured form, which is in space group Imma (COD 2009180).", "No lower state came from starting with parallel spins."]}, "run_times": {"relaxation_and_ground_state": ["The learned potential PET-MAD, first guess at the structure, which DFT may not use (10 atoms): 14 s on 4 vCPUs (Intel Xeon).", "Our DFT code, r²SCAN single point, 5 runs (10 atoms): from 14 s (144 k-points, light settings) to 48 s (144 k-points, spin-polarised, light settings) on 4 vCPUs (Intel Xeon), summing to 2.5 min.", "Our DFT code, r²SCAN relaxation, 2 runs (10 atoms): 11 s (384 k-points, 4 steps) and 13 s (196 k-points, 5 steps) on 16 vCPUs.", "Our DFT code, r²SCAN single point with band energies (10 atoms, 256 k-points, bands at 121 k-points): 24 s on 16 vCPUs (Intel Xeon).", "Our DFT code, r²SCAN single point with density of states (10 atoms, 147 k-points, 1,176-point k-mesh for the density of states): 16 s on 16 vCPUs (AMD EPYC).", "Our DFT code, r²SCAN+SOC single point with density of states (10 atoms, 147 k-points, 1,176-point k-mesh for the density of states): 67 s on 16 vCPUs (Intel Xeon).", "Together these used 46 vCPU-minutes."]}}